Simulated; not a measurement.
{"fragment": "Al(CH3CH(CH2)CH3)Cl", "formula": "AlC4H9Cl", "abbreviations": {"CH3CH(CH2)CH3": "isobutyl, C4H9"}, "face": "D0₂₃-ZrAl₃(110)", "about": "Part of a network of reactions for the thermal atomic layer deposition of ZrAl3 on itself. The slab was cut from the crystal at rev-vdW-DF2's lattice (a = 4.007, c = 17.296 Å), and is 8.6 Å thick, with its lowest 57% of atoms held and Al outermost. In rev-vdW-DF2 it had the lowest surface energy of 26 endings of 5 low-index faces that aren't polar, each in its smallest cell, at chemical potentials midway between those of the film's equilibria with its two neighbouring solids. In rev-vdW-DF2's tests of this slab with Cl, CO and an adatom, a finer k-mesh than the energies' moved an energy of adsorption by up to 0.03 eV (1.9%), a wider cell (where the site was the same) by 0.01 eV (0.7%), and more held layers by 0.05 eV (3.6%), where the percentages are of those energies' mean size. The film is taken to be this form of the crystal, though it may grow in another, or be amorphous.", "method": "Plane-wave PAW DFT. rev-vdW-DF2 made the structures and vibrations, from starts that learned potentials proposed, and r²SCAN+rVV10, optB88-vdW and RPBE are single points on those structures. optB88-vdW is close kin to rev-vdW-DF2, so their agreement shows little, and RPBE has no dispersion, so it binds large fragments too weakly. A star marks what is adsorbed. Each fragment is alone in its cell on a clean face, where a film that grows is crowded and rough. Energies are electronic, with no zero-point energy unless they say so. The slab is Al66Zr18, with its lowest 48 atoms held, in a cell of 1.47 nm² by 27.5 Å, with a dipole correction. Its k-mesh is 2×2 shifted for structures and 3×3 shifted for energies, which are extrapolated from a Gaussian smearing of 0.2 eV. Each energy had a search for lower electronic states. rev-vdW-DF2's also tested for a magnet, and the other methods have spin only where it found one. Free molecules and solids were relaxed in rev-vdW-DF2 too, in cells and meshes of their own, and each method has one cutoff for them and the slab. Atoms count as bonded within 1.22 times the sum of their covalent radii plus 0.1 Å, and hollows of different stacking aren't told apart. Wavenumbers are with the slab held still, so by the reduced mass the stretch of a bond to one of its atoms is too low, by up to about half where that atom is much the lighter.", "search": "The learned potential PET-MAD relaxed 112 starts, which were made by docking it at random sites. It then tried 96 changes to the lowest. Another learned potential relaxed 144 more starts. DFT relaxed 5 of the proposed structures.", "known_errors": ["Against 9 binding energies of H, O and small molecules on Ru, Rh and Ir, derived from measurements, the mean absolute error was 0.33 eV (29% of the mean size) in rev-vdW-DF2, 0.49 (43%) in r²SCAN+rVV10, 0.33 (29%) in optB88-vdW and 0.29 (25%) in RPBE. In rev-vdW-DF2, all of them were too strong. RPBE's error is mostly that of NH₃ and two alkanes, which it binds too weakly or not at all. In rev-vdW-DF2, 7 differences between them of over 0.2 eV (0.61 on average) were 25% off, and 100% had the right sign. So rev-vdW-DF2 missed our pass mark (0.2 eV and 25%, with differences under 50% off and 85% right in sign). Trends between faces are barely tested. No measured case had a halogen, a precursor or a large ligand, or was on Mo or a compound.", "In all 26 whole reactions that were checked against tabulated enthalpies (of metal halides, carbonyls and RuO₄), all four methods put the way from the gaseous precursor to the film too far uphill, by a mean 1.6 to 1.9 eV a molecule (47% to 57% of the mean size). Their spread doesn't show this error, and how it's shared among the steps is unknown.", "A random 75 early fragments were searched again, about three times as hard and from another seed. In rev-vdW-DF2 that found a state over 0.1 eV lower (3% of a mean formation energy) in 6 of them, by at most 0.8 eV. The larger ones among them had had about 50 to 65 starts on PET-MAD, where later ones have 112."], "first_starts_that_became_something_else_on_PET-MAD": {"Al(CH3CH(CH2)CH3)* + Cl*": 7, "AlCl* + CH3CH(CH2)CH3*": 1}, "formation_energy_eV": {"reaction": "Al(solid) + 4 CH4(g) + HCl(g) → Al(CH3CH(CH2)CH3)Cl* + 4 H2(g)", "rev-vdW-DF2": 0.11, "r²SCAN+rVV10": 0.37, "optB88-vdW": -0.06, "RPBE": 1.49, "range": "1.55 eV, 305% of their mean size (0.43 eV without RPBE)", "signs": "differ"}, "in_rev-vdW-DF2": {"bonded": "Al to 4 Al and 1 Zr; Cl to 1 Al", "bonds_to_the_slab_Å": {"Al1–Zr(s)": [2.8], "Al1–Al(s)": [2.86, 2.94, 3.06, 3.17], "Cl15–Al(s)": [2.39]}, "own_bonds_Å": {"Al1–C2": 1.99, "C2–C5": 1.54, "C5–C7": 1.53, "C5–C11": 1.53, "Al1–Cl15": 2.39}, "bader_charge_e": -0.59, "bader_charges_e": {"Al1": 1.03, "C2": -0.67, "C5": 0.08, "C7": 0.03, "C11": 0.02, "Cl15": -0.88}, "work_function_eV": {"clean": 4.21, "with_it": 4.21}, "d_band_centre_of_the_bonded_atoms_when_clean_eV": 1.24, "largest_move_of_a_slab_atom_Å": 0.1, "poses_and_their_eV_above_it_on_the_structures_mesh": [["Al to 4 Al and 1 Zr; Cl to 1 Al", 0.0], ["Al to 4 Al and 1 Zr; Cl to 1 Al", 0.02]], "structure_Å": "Al1 0.00 0.00 1.32; C2 -0.06 -1.28 2.84; H3 -0.93 -1.94 2.65; H4 -0.27 -0.74 3.77; C5 1.21 -2.15 3.01; H6 1.46 -2.61 2.03; C7 0.98 -3.30 3.99; H8 0.16 -3.95 3.65; H9 1.89 -3.92 4.09; H10 0.72 -2.92 4.98; C11 2.41 -1.30 3.42; H12 3.32 -1.90 3.51; H13 2.61 -0.49 2.69; H14 2.22 -0.81 4.40; Cl15 0.08 2.14 2.37; Zr(s) 0.08 0.16 -1.48; Al(s) -0.43 2.64 0.09; Al(s) -2.46 0.62 0.01; Al(s) 2.69 -0.38 -0.31; Al(s) 0.68 -2.48 -0.35"}, "run_times": ["a search for a fragment's poses with the learned potential PET-MAD (99 atoms): 911 s on 16 vCPUs (AMD EPYC).", "relaxations with a learned potential, and not DFT (99 atoms): 37 s on one shared H100.", "rev-vdW-DF2 relaxation of a slab, 6 runs (84 to 99 atoms): 34 to 312 s each on 16 vCPUs (AMD EPYC, Intel Xeon).", "rev-vdW-DF2 single point on a slab, with a search for lower electronic states, 3 runs (84 to 99 atoms): 20 to 343 s each on 16 vCPUs (AMD EPYC).", "r²SCAN+rVV10 single point on a slab, with a search for lower electronic states, 2 runs (84 to 99 atoms): 112 to 309 s each on 16 vCPUs (AMD EPYC, Intel Xeon).", "optB88-vdW single point on a slab, with a search for lower electronic states, 2 runs (84 to 99 atoms): 69 to 71 s each on 16 vCPUs (AMD EPYC, Intel Xeon).", "RPBE single point on a slab, with a search for lower electronic states, 2 runs (84 to 99 atoms): 30 to 36 s each on 16 vCPUs (AMD EPYC).", "rev-vdW-DF2 force constants of an adsorbate by finite differences in the DFT code, 3 runs (99 atoms): 538 to 1,144 s each on 16 vCPUs (Intel Xeon)."]}